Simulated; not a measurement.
{"formula": "MgVPd14", "space_group": "P4/mmm", "property": "magnetic ground state among collinear orders", "method": {"name": "r²SCAN", "program": "dft", "known_error": "On metals of V to Ni other than oxides and halides in our tests, it told rightly whether a magnet has a net moment or is an antiferromagnet in 82 of 96, made strong magnets' net moments 14% too large on average, and gave moments to 13 of 22 that have no magnetic order. Its competing phases and elements may have used any of our builds. Put on one zero, their energies agreed within 0.13 meV per atom in nine of ten, but about one magnetic run in fifty ended in another state."}, "notes": ["The moments are spins alone, and a site's is that within a sphere whose radius is about 0.4 of its atom's shortest bond.", "A label such as Pd1 counts that element's sites, in the structure's order.", "The polarisation is averaged over about 0.1 eV.", "Moments that are too large can reverse the polarisation's sign, as they do in iron.", "In our tests r²SCAN made most magnetic metals' net moments too large, a few by over half. A weak moment can be several times too large, and even a large one may not be real."], "caution": "Some of these results are doubtful; see the notes after them.", "values": {"magnetic_order": "ferromagnetic", "kind_of_order_is_decided_in_this_method": true, "net_moment_μB_per_formula_unit": 0.46, "magnetisation_T": 0.023, "site_moments_μB": {"V": 1.62, "Pd1": -0.11, "Pd2": 0.03, "Pd3": -0.15, "Pd4": -0.12, "Pd5": -0.11}, "spin_polarisation_at_fermi_level_percent": 33, "list_of_orders": [{"order": "parallel spins", "energy_meV_per_magnetic_atom": 0}, {"order": "spins opposed in none of the V–V pairs at 5.51 Å and half at 7.83 Å", "energy_meV_per_magnetic_atom": 19.6}, {"order": "spins opposed in none of the V–V pairs at 5.51 Å and all at 7.83 Å", "energy_meV_per_magnetic_atom": 31}, {"order": "spins opposed in all of the V–V pairs at 5.51 Å and all at 7.83 Å", "energy_meV_per_magnetic_atom": 51}]}, "structure": {"cell": {"a": 5.51, "c": 7.828}, "sites": [["Mg", "1a", 0, 0, 0], ["V", "1c", 0.5, 0.5, 0], ["Pd", "1b", 0, 0, 0.5], ["Pd", "1d", 0.5, 0.5, 0.5], ["Pd", "2e", 0, 0.5, 0.5], ["Pd", "2f", 0, 0.5, 0], ["Pd", "8r", 0.2528, 0.2528, 0.2446]], "relaxed_in": "r²SCAN", "starting_structure": "a calculated one from the Alexandria database"}, "ground_state": {"method": "r²SCAN", "program": "dft", "energy_above_hull_meV_per_atom": 20}, "notes_on_the_results": {"notes": ["By their coarse meshes of k-points, the list's energies can be several meV off.", "This is the lowest state found from eight collinear starts. The list's distances and energies, per V, are from rougher runs with fewer k-points, on the structure relaxed from parallel spins. With the full k-points, and relaxed only where that promised a gain, the best other state of short period (spins opposed in none of the pairs at 5.51 Å and all at 7.83 Å) lies 25 meV per V higher. An order that turns over less often, as with two layers up and two down, or unevenly, as with one spin in four, lies closer to parallel spins, at +19.6 meV per V in the rougher runs, but isn't counted as the best other state. The list leaves out further states, from +56 up."]}}